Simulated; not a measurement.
{"formula": "KMgF3", "space_group": "Pm-3m", "property": "the elastic constants, and the bulk, shear and Young's moduli", "method": {"name": "small strains, starting from the crystal as relaxed in LDA", "program": "our DFT code", "run_in": "LDA", "as_run": ["Our DFT code strained the relaxed crystal, in LDA."], "in_general": "The cell is strained slightly along each independent direction, its atoms are relaxed, and the elastic constants are read from the stresses, in the ground state's own method and magnetic order. The moduli are Hill's means for a dense polycrystal at 0 K. They say how a perfect crystal gives at first, and nothing of when it yields or breaks. Our DFT code, VASP or ABINIT gives the forces and stresses, and our own scripts fit the constants to them. Outside our DFT code they also relax the atoms, and they correct VASP's stress for its cutoff."}, "notes": ["Our DFT code strained the relaxed crystal, in LDA."], "structure": {"cell": {"a": 3.908}, "sites": [["K", "1a", 0, 0, 0], ["Mg", "1b", 0.5, 0.5, 0.5], ["F", "3c", 0, 0.5, 0.5]], "relaxed_in": "LDA", "starting_structure": "a measured one from the Crystallography Open Database"}, "values": {"bulk_modulus_in_GPa": 86, "shear_modulus_in_GPa": 54, "Young's_modulus_in_GPa": 133}, "notes_on_the_results": {"notes": ["Elastic constants in GPa (atoms relaxed under strains of about 1%): C₁₁ = 167, C₁₂ = 45.8, C₄₄ = 49.4.", "A polycrystal, by Hill's mean: bulk modulus 86.3 GPa, shear modulus 53.7 GPa, Young's modulus 133 GPa, Poisson's ratio 0.24."]}, "run_times": {"this_calculation": ["Our DFT code, LDA relaxation in a fixed cell for the elastic constants, 2 runs (5 atoms, 500 k-points, 1 step): 2 s each on 4 vCPUs (AMD EPYC)."]}}